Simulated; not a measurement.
{"formula": "FePt6Au", "space_group": "P4/mmm", "property": "Mössbauer parameters", "of": {"nucleus": "197Au"}, "method": {"name": "r²SCAN", "program": "dft", "known_error": "Those of linear gold(I) were 11 to 38% too small, and those of square-planar gold(III) up to 1.9 mm/s off, most of all where the measured one is near zero. These runs use the DFT code's usual PAW data, as the ground state did."}, "notes": ["The hyperfine field rests on the calculated magnetic order, leaves out its orbital and dipolar parts, which can be as large, and isn't given as a value. It has hardly been tested at this nucleus, and may be several times off.", "Spin–orbit coupling is left out, which can move the gradients at and beside Pt and Au. In our tests it moved some heavy elements' by next to nothing, and Bi's in Bi₂Se₃ by over half.", "The gradients are those of the magnetic state, whose order, uneven filling of the orbitals or slight distortion can give a site a gradient or an asymmetry that the structure's symmetry forbids.", "The remaining notes are on the crystal's structure and ground state.", "r²SCAN puts the magnetic metals Cr, Fe and Co too low in energy beside many of their compounds, so one that has been made can seem unstable, most of all where that element is among its competing phases.", "r²SCAN can give a metal moments that are too large, or that the real one lacks, and can choose the wrong order."], "values": {"sites": {"Au": {"isomer_shift_mm_per_s": null, "quadrupole_splitting_mm_per_s": 0.41, "Vzz_1e21_V_per_m2": 3.87, "asymmetry": 0, "Vzz_axis": "along c", "contact_hyperfine_field_T": null}}}, "structure": {"cell": {"a": 3.932, "c": 7.881}, "sites": [["Fe", "1a", 0, 0, 0], ["Pt", "1c", 0.5, 0.5, 0], ["Pt", "1d", 0.5, 0.5, 0.5], ["Pt", "4i", 0, 0.5, 0.2375], ["Au", "1b", 0, 0, 0.5]], "relaxed_in": "r²SCAN", "starting_structure": "a calculated one from the Alexandria database"}, "ground_state": {"method": "r²SCAN", "program": "dft", "energy_above_hull_meV_per_atom": 32, "magnetic_order": "ferromagnetic"}, "notes_on_the_results": {"notes": ["The parameters are for atoms at rest. Velocities are for the γ ray of 77.3 keV. The splitting has the sign of eQVzz, for the ground level's tabulated quadrupole moment Q of +547 mb (Stone, IAEA, INDC(NDS)-0833, 2021).", "At Au the isomer shift comes out as +0.02 mm/s.", "At Au the calculation gives a contact hyperfine field of −75.7 T, counted as positive along the crystal's net spin moment.", "By Löwdin's projections in the DFT code, Au's d orbitals hold 9.66 electrons, and dxy + dx²−y² − (dxz + dyz)/2 − dz² is −0.02, with z along the axis of Vzz. These counts move charge from anions to cations, so they compare only between sites with like neighbours, and to about 0.03 electron. A positive imbalance makes Vzz more positive, but uneven p orbitals, which aren't counted, often outweigh it.", "The isomer shift is against a source in Pt, from the density at the nucleus by a straight line that is fitted to the measured shifts of 12 sites. It misses those by nearly a fifth of their range, so the shift isn't given as a value."]}, "run_times": {"this_property": ["r²SCAN single point with electric field gradients, 3 runs (8 atoms, 3,150 k-points, spin-polarised): 33 to 56 s each on 16 vCPUs (Intel Xeon), summing to 2.2 min.", "r²SCAN search for the lowest filling of the orbitals with electric field gradients (8 atoms, 3,150 k-points, spin-polarised): 1.7 min on 16 vCPUs (Intel Xeon).", "r²SCAN single point with electric field gradients on a coarser k-mesh as a check, 3 runs (8 atoms, 1,536 k-points, spin-polarised): 65 to 91 s each on 4 vCPUs (Intel Xeon), summing to 3.9 min.", "r²SCAN search for the lowest filling of the orbitals with electric field gradients on a coarser k-mesh as a check (8 atoms, 1,536 k-points, spin-polarised): 2.1 min on 4 vCPUs (Intel Xeon).", "r²SCAN single point (8 atoms, 810 k-points, spin-polarised): 1.7 min on 4 vCPUs (AMD EPYC).", "Together these used 93 vCPU-minutes."]}}